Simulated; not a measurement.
{"formula": "FrPu2Cl7", "space_group": "Cmmm", "property": "orbital make-up of the electronic states", "method": {"name": "r²SCAN+U (U = 1 eV on Pu), with Löwdin's projections of the states", "program": "dft", "known_error": "We haven't tested it with a U on an f shell, and without a U another choice of orbitals often changes a share by 10 to 60% of itself, and typically moves a centre by 0.1 eV, or by 0.3 for an early metal's d and 0.7 for a metal's p."}, "notes": ["The DFT code projects the states on free atoms' orbitals, made orthogonal by Löwdin's method, and our own script averages over energy, so counts and shares are approximate.", "A shell's centre is the mean energy of the middle 80% of its filled states, over all its element's atoms, and its marks are the means around their 10% and 90% points. Its count includes its share of the bonds, so a formally empty shell has one too.", "Energies are from the valence-band top, and states are counted down to −12 eV, or −17 for Pu 6d and Cl 3p. A shell may have gaps between its marks, so its centre is a mean and needn't be a level. Weight in a distant band can pull a mark far out, and the centre too.", "The U lowers the filled states of the shell that it acts on and raises the empty ones, so these figures depend on its size.", "In reality the 5f states of Pu are much changed by spin–orbit coupling and by correlation, which are left out, so their figures are only a rough guide.", "The shares of the highest filled and the lowest empty state are means over any states that are degenerate with them. Those within 0.3 eV can differ, since a flatter band nearby can outweigh that state.", "The rest of the states lies in shells that aren't named, such as most elements' outer s, or in no orbital, as between the atoms. Most metals' empty p shells aren't projected on, so their neighbours' counts and shares take in part of that weight.", "The d shell of Pu is wide enough to take in part of the neighbours' states, so its weight in the filled states can be too high.", "The remaining notes are on the crystal's structure and ground state.", "Nearly all the compounds of Fr from which the hull is built are copies of like elements' compounds, so a missing competing phase is likelier than usual.", "With spin–orbit coupling a gap in r²SCAN+U is usually too narrow, so it needn't be nearer the real one than the gap without.", "r²SCAN+U can choose the wrong magnetic order, or give one to a crystal that really has none."], "caution": "The crystal's structure or ground state is in some doubt; see the notes after the results.", "structure": {"cell": {"a": 8.706, "b": 14.205, "c": 5.465}, "sites": [["Fr", "2a", 0, 0, 0], ["Pu", "4j", 0, 0.305, 0.5], ["Cl", "2c", 0.5, 0, 0.5], ["Cl", "4i", 0, 0.293, 0], ["Cl", "8q", 0.1876, 0.1415, 0.5]], "relaxed_in": "r²SCAN+U (U = 1 eV on Pu)", "starting_structure": "a guess, made by putting other elements into another crystal's structure, with its cell estimated from like compounds, by learned potentials and a fit to DFT's volumes"}, "values": {"filled_shells": {"Pu 6d": {"electrons_per_atom": 1.8, "centre_eV": null, "lower_mark_eV": null, "upper_mark_eV": -2.3}, "Pu 5f": {"electrons_per_atom": 5.2, "centre_eV": -0.57, "lower_mark_eV": -2.3, "upper_mark_eV": 0.0}, "Cl 3p": {"electrons_per_atom": 5.4, "centre_eV": -2.57, "lower_mark_eV": -3.8, "upper_mark_eV": -1.6}}, "shares_within_0.3_eV_of_the_valence_band_top_percent": {"Pu 5f": 95, "Cl 3p": 4, "the rest": 1}, "shares_within_0.3_eV_of_the_conduction_band_bottom_percent": {"Pu 5f": 93, "Cl 3p": 4, "Pu 6d": 1, "the rest": 2}, "shares_of_the_highest_filled_state_percent": {"Pu 5f": 89, "Cl 3p": 10, "the rest": 1}, "shares_of_the_lowest_empty_state_percent": {"Pu 5f": 95, "Cl 3p": 3, "Pu 6d": 2, "the rest": 1}}, "ground_state": {"method": "r²SCAN+U", "program": "dft", "energy_above_hull_meV_per_atom": 3, "magnetic_order": "antiferromagnetic"}, "notes_on_the_results": {"notes": ["Part of Pu 6d lies far down, among the s bands, which pull its lower mark down to −14.7 eV, and can pull its centre too, which comes out at −5.67 eV, so neither is given as a value.", "The remaining notes are on the crystal's structure and ground state.", "The ground state's moments on plutonium are the spins alone, without the orbital moments that spin–orbit coupling brings. The real moments on plutonium, and their order, may be quite different, or they may vanish.", "The electrons with a U may settle in several states, and this is the lowest that a search found in this cell."]}, "run_times": {"this_property": ["r²SCAN+U single point with density of states (20 atoms, 36 k-points, 392-point k-mesh for the density of states, spin-polarised): 3.9 min on 16 vCPUs (Intel Xeon)."]}}